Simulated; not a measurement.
{"formula": "YWFe6Co5", "space_group": "Imm2", "property": "plasma frequency and Fermi velocity", "method": {"name": "r²SCAN", "program": "The DFT code and BoltzTraP2 26.3.1", "known_error": "In our tests on 28 metals, its plasma frequencies missed the measured ones by 13% in the median and were mostly too high, most of all in the magnets Fe and FeSn, at 1.7 and 2.6 times the measured."}, "notes": ["BoltzTraP2 interpolated the bands from 612 irreducible k-points. The sums over the Fermi surface are at 300 K, without spin–orbit coupling. The plasma frequency is Drude's, unscreened. All electrons are taken to have one mean free path λ, which isn't calculated. Correlations that make electrons heavier are left out.", "These are the figures of the magnetic order that is given, and can change much with that order.", "The remaining notes are on the crystal's structure and ground state.", "r²SCAN puts the magnetic metals Cr, Fe and Co too low in energy beside many of their compounds, so one that has been made can seem unstable, most of all where that element is among its competing phases.", "r²SCAN can give a metal moments that are too large, or that the real one lacks, and can choose the wrong order."], "structure": {"cell": {"a": 4.699, "b": 8.557, "c": 8.439}, "sites": [["Y", "2a", 0, 0, 0], ["W", "2a", 0, 0, 0.3742], ["Fe", "2b", 0, 0.5, 0.2743], ["Fe", "2b", 0, 0.5, 0.7265], ["Fe", "8e", 0.2496, 0.249, 0.7545], ["Co", "2a", 0, 0, 0.6572], ["Co", "4d", 0, 0.2698, 0.5068], ["Co", "4d", 0, 0.3642, 0.0042]], "relaxed_in": "r²SCAN", "starting_structure": "a calculated one from the Materials Project"}, "values": {"plasma_frequency_eV": 1.96, "rms_fermi_velocity_1e5_m_per_s": 1.73, "resistivity_times_mean_free_path_1e-16_ohm_m2": 26.4, "lowest_plasma_frequency_eV": 1.7, "highest_plasma_frequency_eV": 2.19, "resistivity_times_mean_free_path_along_best_axis_1e-16_ohm_m2": 21.7, "resistivity_times_mean_free_path_along_worst_axis_1e-16_ohm_m2": 34.7, "spin_polarisation_of_current_percent": 28}, "ground_state": {"method": "r²SCAN", "program": "dft", "energy_above_hull_meV_per_atom": 195, "magnetic_order": "ferromagnetic"}, "notes_on_the_results": {"notes": ["The plasma frequency is 2.19 eV along a, 1.96 along b and 1.70 along c, with a root mean square of 1.96.", "The resistivity times λ is 21.7 × 10⁻¹⁶ Ω m² along a, 25.8 along b and 34.7 along c, with a harmonic mean of 26.4.", "The mean plasma frequency is 1.57 eV for the majority spin and 1.17 eV for the minority spin, which add in squares. In these sums the two spins have 0.16 and 0.48 states per eV and atom, with root-mean-square velocities of 2.74 and 1.20 × 10⁵ m/s. With one relaxation time, the current's spin polarisation is 28%, in favour of the majority spin."]}, "run_times": {"this_property": ["r²SCAN single point with band energies, 6 runs (13 atoms, 540 k-points, spin-polarised): from 69 s (bands at 89 k-points) to 2.8 min (bands at 320 k-points) on 16 vCPUs (Intel Xeon), summing to 11 min.", "BoltzTraP2, band interpolation and Boltzmann transport, 3 runs (13 atoms, 16 bands): from 6 s (89 irreducible k-points) to 15 s (612 irreducible k-points) on 4 vCPUs (AMD EPYC), summing to 28 s.", "Together these used 3.0 vCPU-hours."]}}